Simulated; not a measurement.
{"title": "the first reaction of H• near the C–C back bond of (*C)₂(*CH)CH, on diamond(100)-(2×1), with one H on each dimer atom", "sort": "an etchant's first reaction at a bond", "process": "chemical etching, by neutral molecules or atoms in a vacuum, with no ions, light or solvent", "equation": "the surface + H(g) → H (on its neighbour C98), with the surface's C81–C98 parted", "notation": "A star marks an atom that is bound to the rest of the solid, a dot a dangling bond, and (g) one molecule or atom in the gas.", "surface": "diamond(100)-(2×1), with one H on each dimer atom.", "molecules": ["H, hydrogen atom"], "method": {"slab": "The slab was cut from the bulk crystal, with 8 atomic layers and a back of H-ended dimers. The lowest 3 layers and their H are held. For this record DFT relaxed all but the 64 held atoms of the slab's 160 (C₁₂₈H₃₂), in a periodic cell of 10.06 by 10.06 Å at 90° (1.01 nm²) that is 22.5 Å high.", "dft": "Plane-wave PAW DFT, with a cutoff of 510 eV (around which the plane waves fade out), a 2×2 mesh of k-points shifted from Γ by 0.5 and 0.5 of a step, Gaussian smearing of 0.01 eV and a dipole correction. Each gas is one molecule in a box, at the same cutoff. Structures were converged on r²SCAN+rVV10's own forces, to 0.03 eV/Å unless a doubt says otherwise, by our optimiser, in which a learned potential only chooses the next point. Each energy is then a single point with a search for lower electronic states, magnetic ones included. The values in HSE06-D3(BJ), rev-vdW-DF2, RPBE and ωB97M-V are such single points on r²SCAN+rVV10's structures, and not those methods' own minima or saddles. RPBE has no dispersion term, so can put a state that dispersion binds, as it does a large adsorbed molecule, far too high.", "search": "Paths were searched with the potential PET-MAD (PET-MAD-S 1.6, learned from r²SCAN without spin), with D3(BJ) added. From 3 choices of reacting atoms it relaxed 80 poses with the bonds half made, tried to climb from 2 of them to saddles, and drove the bonds from 26 other starts, and found 0 paths. The choices were of these sorts: at the reacting atom; at its neighbour. 2 of the lowest paths were then tried in DFT. The record gives one that runs downhill from the gas if there is one, and otherwise the lowest, preferring those without side reactions. Each saddle has a negative curvature in DFT, and was followed down on both sides. A lower path, or another reaction altogether, may exist. Any barrier between the gas and the path's start wasn't searched for in DFT. Beside those counts, a second search from 22 new starts, with another learned potential, offered DFT two further paths. The path that is given came from it. Paths that begin after some other reaction were refused.", "clusters": "A value “on a cluster” is the slab's in ωB97M-V, plus the named method's less ωB97M-V's on C10H19, which is cut from each structure around the reacting atoms, with H on its 14 cut bonds. A gas is its own cluster. Those runs are the DFT code's, all-electron and scalar-relativistic, with the functionals in x2c-TZVPPall with added diffuse functions, and with no counterpoise correction. CCSD(T) is on restricted Hartree–Fock orbitals, with a frozen core and frozen natural orbitals, in x2c-TZVPPall, and MP2 adds the step to x2c-QZVPPall with diffuse functions, without extrapolating. Whatever the cluster leaves out, such as most of a molecule's binding by dispersion, stays the hybrid's. As a test of the cut, the change from r²SCAN+rVV10 to ωB97M-V in the barrier differs by 0.04 eV between cluster and slab, or 3% of that value.", "zero_point_terms": "They are harmonic, from the vibrations of 8 atoms at and around the reacting bonds, with all the others held.", "warnings": "The optimiser's points go through the program's interface for dynamics, which can warn of a trajectory's energy whenever the search jumps to an unrelated structure. A real change of electronic state at a given structure shows against its single point, and is then listed as a doubt."}, "known_errors": ["For five abstractions of H from silanes and germane by H or Br atoms in the gas, whose measured activation energies are 0.03 to 0.22 eV, r²SCAN+rVV10 and HSE06-D3(BJ) gave no barrier, and CCSD(T) on r²SCAN+rVV10's paths was 67% too low, so all missed our mark. The highest step of one atom's removal didn't predict the measured activation energies of eight whole etches of Si and SiO₂, and missed our mark. Three of those, all by halogens or their atoms, had a stage for which no path to a stable product was found, and the other five were off by 0.8 eV on average (about 80%).", "In a random 44 steps with a whole barrier, a harder search from another seed moved that by a mean 0.04 eV (3%), and lowered no highest saddle by over 0.05 eV, but in two it found only a barrier 0.3 or 0.5 eV (5 or 48%) higher. Of eight with a partial or stray path, it lowered one by 1.05 eV (75% of those barriers' mean). Of 11 with no barrier, it gave a saddle in one. ", "Energies are electronic ones, extrapolated to no smearing, with no zero-point, thermal or entropy terms and no spin–orbit coupling. They hold for this slab and coverage, and the slab's size wasn't varied for this case.", "Only this bond was searched, so the etchant may react more easily at another. "], "doubts": ["Semilocal DFT spreads an unpaired electron too widely, which usually lowers a radical's barriers, and can remove them.", "Some of these results are doubtful; see the notes after them."], "reacting_bonds": {"mechanism_searched": "A search for the cleavage of just this bond found no path from the whole etchant and surface. So this one asked only for the radical's binding to either of its atoms, and the equation tells what followed. A further try then did find a path for that cleavage, which has a record of its own.", "how_the_search_began": "at its neighbour", "bonds_to_form": ["C98–H161"]}, "outcome": "One saddle was found on the path.", "values": [{"quantity": "barrier", "definition": "The energy of the saddle less that of the path's start. That minimum lies above the reactants apart in ωB97M-V, so there the rise from the gas is larger.", "eV": {"r²SCAN+rVV10": 1.48, "CCSD(T) on a cluster": 1.68, "HSE06-D3(BJ)": 1.59, "rev-vdW-DF2": 1.39, "RPBE": 1.52, "ωB97M-V": 1.71}, "agreement": "The slab's 4 methods with dispersion span 0.32 eV, or 22% of r²SCAN+rVV10's value.", "zero_point_term_to_add_eV": {"r²SCAN+rVV10": 0.09}}, {"quantity": "saddle's energy from the gas", "definition": "The energy of the saddle less that of the reactants apart. It's negative where the saddle lies below the gas's level.", "eV": {"r²SCAN+rVV10": 1.38, "CCSD(T) on a cluster": 1.68, "HSE06-D3(BJ)": 1.58, "rev-vdW-DF2": 1.29, "RPBE": 1.61, "ωB97M-V": 1.76}, "agreement": "The slab's 4 methods with dispersion agree on the sign, and span 0.47 eV, or 34% of r²SCAN+rVV10's value. RPBE, without dispersion, has the same sign as r²SCAN+rVV10.", "zero_point_term_to_add_eV": {"r²SCAN+rVV10": 0.12}}, {"quantity": "reverse barrier", "definition": "The energy of the saddle less that of the path's end.", "eV": {"r²SCAN+rVV10": 0.86, "CCSD(T) on a cluster": 0.88, "HSE06-D3(BJ)": 0.84, "rev-vdW-DF2": 0.71, "RPBE": 0.78, "ωB97M-V": 0.98}, "agreement": "The slab's 4 methods with dispersion span 0.27 eV, or 31% of r²SCAN+rVV10's value.", "zero_point_term_to_add_eV": {"r²SCAN+rVV10": -0.19}}, {"quantity": "largest rise", "definition": "Each method's own largest rise from one state to a later one, between the reactants and the products, among the states that it calculated. In r²SCAN+rVV10 it's from the path's start to the saddle.", "eV": {"r²SCAN+rVV10": 1.48, "CCSD(T) on a cluster": 1.68, "HSE06-D3(BJ)": 1.59, "rev-vdW-DF2": 1.39, "RPBE": 1.61, "ωB97M-V": 1.76}, "agreement": "The slab's 4 methods with dispersion span 0.37 eV, or 25% of r²SCAN+rVV10's value.", "zero_point_term_to_add_eV": {"r²SCAN+rVV10": 0.09}}, {"quantity": "adsorption energy", "definition": "The energy of the path's start less that of the reactants apart. It's negative where the gas binds, before it reacts. Only places near the reacting sites were searched.", "eV": {"r²SCAN+rVV10": -0.09, "CCSD(T) on a cluster": 0.0, "HSE06-D3(BJ)": -0.02, "rev-vdW-DF2": -0.1, "RPBE": 0.09, "ωB97M-V": 0.05}, "agreement": "The slab's 4 methods with dispersion disagree on the sign, and span 0.15 eV. RPBE, without dispersion, has the opposite sign to r²SCAN+rVV10.", "zero_point_term_to_add_eV": {"r²SCAN+rVV10": 0.03}}, {"quantity": "reaction energy", "definition": "The energy of the path's end less that of the reactants apart. It's negative where the step releases energy. The product is the minimum in which this path ends, and may not be the lowest.", "eV": {"r²SCAN+rVV10": 0.53, "CCSD(T) on a cluster": 0.8, "HSE06-D3(BJ)": 0.74, "rev-vdW-DF2": 0.58, "RPBE": 0.83, "ωB97M-V": 0.78}, "agreement": "The slab's 4 methods with dispersion agree on the sign, and span 0.25 eV, or 47% of r²SCAN+rVV10's value. RPBE, without dispersion, has the same sign as r²SCAN+rVV10.", "zero_point_term_to_add_eV": {"r²SCAN+rVV10": 0.31}}], "rate_constants": {"about": "log₁₀ of rates in s⁻¹ over one saddle at one site, by harmonic transition-state theory. Each takes its method's energies, and r²SCAN+rVV10's quantum vibrations of the atoms that the zero-point terms cover, with those under 50 cm⁻¹ raised to that. The spread is that of the methods with dispersion. It isn't the whole error, since tunnelling, other paths, anharmonic motion and the other atoms' entropy are left out. None is given where a barrier is too low for the theory, or from a molecule that the method binds by under 3kT. They haven't been checked against measurements, and aren't rates of growth or etching.", "tables": [{"of": "From the gas over the saddle. It's for a free site and an ideal gas at 1 Torr, and holds while adsorbed molecules mostly desorb again. None is given where they would mostly fill the site.", "rates": [{"celsius": 25, "log10_per_second": {"r²SCAN+rVV10": -20.1, "CCSD(T) on a cluster": -25.1, "HSE06-D3(BJ)": -23.3, "rev-vdW-DF2": -18.5, "RPBE": -23.9, "ωB97M-V": -26.4}, "spread_in_decades": 7.9}, {"celsius": 250, "log10_per_second": {"r²SCAN+rVV10": -9.4, "CCSD(T) on a cluster": -12.3, "HSE06-D3(BJ)": -11.3, "rev-vdW-DF2": -8.6, "RPBE": -11.7, "ωB97M-V": -13.1}, "spread_in_decades": 4.5}, {"celsius": 600, "log10_per_second": {"r²SCAN+rVV10": -3.8, "CCSD(T) on a cluster": -5.5, "HSE06-D3(BJ)": -4.9, "rev-vdW-DF2": -3.3, "RPBE": -5.2, "ωB97M-V": -6.0}, "spread_in_decades": 2.7}]}, {"of": "Backwards from the path's end over the saddle.", "rates": [{"celsius": 25, "log10_per_second": {"r²SCAN+rVV10": 1.5, "CCSD(T) on a cluster": 1.1, "HSE06-D3(BJ)": 1.9, "rev-vdW-DF2": 4.0, "RPBE": 2.8, "ωB97M-V": -0.5}, "spread_in_decades": 4.5}, {"celsius": 250, "log10_per_second": {"r²SCAN+rVV10": 6.6, "CCSD(T) on a cluster": 6.4, "HSE06-D3(BJ)": 6.8, "rev-vdW-DF2": 8.0, "RPBE": 7.3, "ωB97M-V": 5.4}, "spread_in_decades": 2.6}, {"celsius": 600, "log10_per_second": {"r²SCAN+rVV10": 9.3, "CCSD(T) on a cluster": 9.2, "HSE06-D3(BJ)": 9.5, "rev-vdW-DF2": 10.2, "RPBE": 9.8, "ωB97M-V": 8.6}, "spread_in_decades": 1.6}]}]}, "states": {"about": "All of these are r²SCAN+rVV10's, unless a key names another method. An atom's number is its place in the cell, and a bonded neighbour is any atom within about 1.3 times the sum of the covalent radii, which at a saddle can be a mere contact. Energies count from the surface before the step, with any arriving gas far away. An imaginary wavenumber is from DFT's curvature along a direction that the optimiser's model gave, so its size is a lower limit. Stiff vibrations are the harmonic ones above 1300 cm⁻¹, of the atoms around the reacting bonds alone. Atoms' moments are Hirshfeld's. A slab's gap and edges are those of the whole thin slab at its k-points, surface states and underside included, so they aren't the material's own. Those points omit Γ, so they can overstate even the slab's gap, and serve only to compare states. The dipole is the whole cell's, and is positive where its positive end is on top.", "in_order": [{"state": "the surface before the step", "is": "a minimum", "stiff_vibrations_per_cm": [1307, 3021, 3025], "bonded_neighbours_Å": {"C98": "C81 1.53, C113 1.54, C125 1.54, C82 1.56"}, "bader_charges_e": {"C98": 0.01}, "gap_eV": {"r²SCAN+rVV10": 4.38, "HSE06-D3(BJ)": 4.72}, "band_edges_from_the_vacuum_eV": {"r²SCAN+rVV10": {"highest_filled": -4.65, "lowest_empty": -0.27}, "HSE06-D3(BJ)": {"highest_filled": -5.1, "lowest_empty": -0.39}}, "dipole_e_Å": 0.0}, {"state": "the arriving gas", "is": "an atom of H", "bonded_neighbours_Å": {"H161": "none"}, "bader_charges_e": {"H161": 0.0}, "moments_muB": {"molecule": 1.0, "H161": 1.0}}, {"state": "the path's start", "is": "a minimum", "energy_eV": -0.09, "lengths_Å": {"C98–H161": 3.42}, "stiff_vibrations_per_cm": [2991, 2998], "bonded_neighbours_Å": {"C98": "C81 1.53, C113 1.54, C125 1.54, C82 1.56", "H161": "none"}, "bader_charges_e": {"C98": 0.01, "H161": -0.02}, "moments_muB": {"cell": 1.0, "H161": 0.81}, "gap_eV": {"r²SCAN+rVV10": 1.7, "HSE06-D3(BJ)": 3.12}, "dipole_e_Å": -0.05}, {"state": "the saddle", "is": "a saddle", "energy_eV": 1.38, "lengths_Å": {"C98–H161": 1.36}, "imaginary_wavenumber_per_cm": 1099, "stiff_vibrations_per_cm": [1309, 1335, 3008, 3010], "bonded_neighbours_Å": {"C98": "H161 1.36, C113 1.55, C125 1.55, C82 1.61, C81 1.80", "H161": "C98 1.36"}, "bader_charges_e": {"C98": -0.08, "H161": 0.0}, "moments_muB": {"cell": 1.0, "H161": 0.3, "C81": 0.21}, "gap_eV": {"r²SCAN+rVV10": 1.84, "HSE06-D3(BJ)": 2.41}, "dipole_e_Å": -0.05}, {"state": "the path's end", "is": "a minimum", "energy_eV": 0.53, "lengths_Å": {"C98–H161": 1.09}, "stiff_vibrations_per_cm": [1305, 1348, 1356, 1454, 2981, 2987, 3031], "bonded_neighbours_Å": {"C98": "H161 1.09, C113 1.56, C125 1.56, C82 1.64", "H161": "C98 1.09"}, "bader_charges_e": {"C98": 0.03, "H161": -0.03}, "moments_muB": {"cell": 1.0, "C81": 0.52}, "gap_eV": {"r²SCAN+rVV10": 2.24, "HSE06-D3(BJ)": 2.87}, "dipole_e_Å": -0.01, "other_bonds_since_the_reactants": "C81–C98 parted"}]}, "structures": {"about": "Positions in Å of the reacting groups and the atoms that hold them, with the vacuum along +z. The minima and saddles are r²SCAN+rVV10's. The slab is periodic in its plane, so two bonded atoms may be printed a cell apart.", "the path's start": "C81 6.29 7.59 11.31; C82 6.29 10.07 11.49; C98 6.29 8.74 12.31; C113 7.55 8.37 13.12; C125 5.03 8.37 13.12; H161 6.29 10.07 15.46", "the saddle": "C81 6.29 7.57 11.30; C82 6.29 10.10 11.50; C98 6.29 8.87 12.54; C113 7.59 8.32 13.18; C125 4.98 8.32 13.18; H161 6.29 9.78 13.55", "the path's end": "C81 6.29 7.46 11.21; C82 6.29 10.10 11.56; C98 6.29 9.13 12.87; C113 7.59 8.35 13.21; C125 4.98 8.35 13.21; H161 6.29 9.87 13.67"}, "notes_on_the_results": {"doubts": ["By the path's end, C81–C98 parted too. The search didn't ask for that, and the energies include it."]}, "run_times": ["search for the step's paths with the learned potential PET-MAD and D3(BJ), 2 runs (161 atoms): 7,035 to 7,833 s each on 16 vCPUs (AMD EPYC).", "starts for a second search with the learned potential PET-MAD and D3(BJ), 2 runs (161 atoms): 356 to 407 s each on 8 vCPUs (AMD EPYC).", "searches for saddles and their ends with a learned potential, and not DFT, 2 runs (161 atoms): 24 to 44 s each on one shared H100.", "single points on a second search's paths with the learned potential PET-MAD and D3(BJ), 2 runs (161 atoms): 44 to 69 s each on 4 vCPUs (AMD EPYC, Intel Xeon).", "r²SCAN+rVV10 relaxation, with the learned potential PET-MAD choosing the steps, 6 runs (160 to 161 atoms): 66 to 412 s each on 16 vCPUs (AMD EPYC, Intel Xeon).", "r²SCAN+rVV10 single point, with a search for lower electronic states, 12 runs (160 to 161 atoms): 134 to 439 s each on 16 vCPUs (AMD EPYC, AMD EPYC 9755, Intel Xeon, Intel Xeon Platinum 8488C).", "r²SCAN+rVV10 relaxation of a molecule in the DFT code, with the learned potential PET-MAD choosing the steps (1 atoms): 36 s on 8 vCPUs (AMD EPYC).", "r²SCAN+rVV10 single point of a molecule in the DFT code, with a search for lower electronic states (1 atoms): 39 s on 8 vCPUs (AMD EPYC).", "r²SCAN+rVV10 search for saddles and their ends in the DFT code, with the learned potential PET-MAD choosing the steps, 2 runs (161 atoms): 1,317 to 2,509 s each on 16 vCPUs (AMD EPYC, Intel Xeon).", "search for the lowest product with the learned potential PET-MAD and D3(BJ) (161 atoms): 535 s on 16 vCPUs (AMD EPYC).", "rev-vdW-DF2 single point of a molecule in the DFT code, with a search for lower electronic states (1 atoms): 11 s on 8 vCPUs (AMD EPYC).", "RPBE single point of a molecule in the DFT code, with a search for lower electronic states (1 atoms): 8 s on 8 vCPUs (AMD EPYC).", "HSE06-D3(BJ) single point of a molecule in the DFT code, with a search for lower electronic states (1 atoms): 8 s on 8 vCPUs (AMD EPYC).", "ωB97M-V single point of a molecule in the DFT code, with a search for lower electronic states (1 atoms): 20 s on 8 vCPUs (AMD EPYC).", "rev-vdW-DF2 single point, with a search for lower electronic states, 3 runs (160 to 161 atoms): 70 to 109 s each on 16 vCPUs (Intel Xeon).", "RPBE single point, with a search for lower electronic states, 3 runs (160 to 161 atoms): 78 to 116 s each on 16 vCPUs (Intel Xeon).", "HSE06-D3(BJ) single point, with a search for lower electronic states, 3 runs (160 to 161 atoms): 19 to 27 s each on one H100.", "ωB97M-V single point, with a search for lower electronic states, 3 runs (160 to 161 atoms): 32 to 44 s each on one H100.", "r²SCAN+rVV10 force constants by finite differences in the DFT code, 10 runs (160 to 161 atoms): 574 to 1,590 s each on 16 vCPUs (AMD EPYC, Intel Xeon, Intel Xeon 6975P-C).", "r²SCAN+rVV10 force constants by finite differences in the DFT code (1 atoms): 29 s on 8 vCPUs (AMD EPYC).", "rev-vdW-DF2 single points on 3 structures in the DFT code, with a search for lower electronic states, 2 runs (161 atoms): 243 to 437 s each on 16 vCPUs (AMD EPYC).", "RPBE single points on 3 structures in the DFT code, with a search for lower electronic states, 2 runs (161 atoms): 207 to 330 s each on 16 vCPUs (AMD EPYC, Intel Xeon 6975P-C).", "HSE06-D3(BJ) single points on 3 structures in the DFT code, with a search for lower electronic states, 2 runs (161 atoms): 46 to 55 s each on one H100.", "ωB97M-V single points on 3 structures in the DFT code, with a search for lower electronic states, 2 runs (161 atoms): 108 to 351 s each on one H100.", "single points of a molecule or a capped cluster in HSE06-D3(BJ), ωB97M-V, r²SCAN+rVV10, in a triple-zeta basis, in the DFT code, 9 runs (1 to 29 atoms): 4 to 79 s each on 8 vCPUs (AMD EPYC, AMD EPYC 9755, Intel Xeon).", "CCSD(T) of a molecule or a capped cluster in a triple-zeta basis, with MP2 in a quadruple-zeta one, in the DFT code, 8 runs (25 to 29 atoms): 264 to 4,306 s each on 16 vCPUs (AMD EPYC, AMD EPYC 9755, Intel Xeon, Intel Xeon 6975P-C).", "CCSD(T) of a molecule or a capped cluster in a triple-zeta basis, with MP2 in a quadruple-zeta one, in the DFT code (1 atoms): 3 s on 8 vCPUs (AMD EPYC).", "search for open lines to the bond with the learned potential PET-MAD and D3(BJ) (161 atoms): 670 s on 16 vCPUs (AMD EPYC).", "r²SCAN+rVV10 search for a direct attack in the DFT code, with the learned potential PET-MAD choosing the steps, 4 runs (161 atoms): 970 to 2,047 s each on 16 vCPUs (AMD EPYC 9755, Intel Xeon 6975P-C).", "first guesses at the step's saddles with the learned potential PET-MAD and D3(BJ) (161 atoms): 562 s on 16 vCPUs (AMD EPYC).", "relaxations with a learned potential, and not DFT (161 atoms): 16 s on one shared H100.", "checks of the proposed structures with the learned potential PET-MAD and D3(BJ) (161 atoms): 25 s on 8 vCPUs (AMD EPYC).", "search for an intact product with the learned potential PET-MAD and D3(BJ) (161 atoms): 493 s on 16 vCPUs (Intel Xeon)."]}